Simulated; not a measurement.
{"formula": "Ba2YOsO6", "space_group": "Fm-3m", "property": "relaxed structure and formation energy", "method": {"name": "r²SCAN", "program": "dft", "known_error": "On oxides and halides in our tests, it missed measured formation enthalpies by 0.07 eV per atom and volumes by 1% on average. Its competing phases and elements may have used any of our builds. Put on one zero, their energies agreed within 0.13 meV per atom in nine of ten, but about one magnetic run in fifty ended in another state."}, "notes": ["A learned potential took the relaxation's first steps, and DFT finished it. No distortion of lower symmetry was looked for, except any that an order of spins or orbitals brings, so the crystal may be unstable against one.", "The values with spin–orbit coupling rest on a further run, with no atom moved and the spins started along c. All the others leave it out.", "The hull is built from a list of measured and predicted phases of these elements, in the same method. Most of those were relaxed by a learned potential and then loosely by DFT, which in a few left the potential's cell as it was.", "In our tests the cohesive energies of 22 transition metals missed by 0.4 eV per atom on average, and a compound carries its elements' errors in proportion.", "The formation energy is relative to bcc Ba, hcp Y (ferromagnetic in r²SCAN, unlike the real metal; the moments lower that metal by about 40 meV per Y atom), hcp Os and O₂ molecules.", "Our list of phases has no other structure of this formula, so none was compared.", "Its gap is called direct or indirect in the zone of the magnetic cell, which is twice as large as the crystal's primitive cell and folds its bands.", "The magnetic orders were compared without spin–orbit coupling, which is strong on Os, and can change which is lowest.", "r²SCAN can choose the wrong magnetic order, or give one to a crystal that really has none."], "caution": "Some of these results are doubtful; see the notes after them.", "values": {"formation_energy_eV_per_atom": -2.776, "energy_above_hull_meV_per_atom": 0, "cohesive_energy_eV_per_atom": 6.11, "band_gap_eV": 0.72, "gap_is_direct": false, "least_direct_gap_eV": 1.0, "density_g_per_cm3": 7.36, "volume_Å3_per_atom": 14.67, "magnetic_order": "antiferromagnetic", "kind_of_order_is_decided_in_this_method": true, "net_moment_μB_per_formula_unit": 0.0, "formation_energy_with_spin_orbit_eV_per_atom": -2.777, "band_gap_with_spin_orbit_eV": 0.74, "dimensions_of_bonding": 3, "is_polar": false, "nearest_neighbours_Å": {"Os–O": 1.97, "Y–O": 2.22, "Ba–O": 2.96}, "neighbours": {"Ba": "12 O at 2.96 Å [BaO₁₂ cuboctahedron]", "Y": "6 O at 2.22 Å [YO₆ octahedron]", "Os": "6 O at 1.97 Å [OsO₆ octahedron]", "O": "1 Os at 1.97 Å, 1 Y at 2.22 Å and 4 Ba at 2.96 Å"}, "shortest_distances_of_other_pairs_Å": {"Ba–Y": 3.63, "Ba–Os": 3.63}, "lowest_mixture_of_other_formulas": [{"formula": "Ba3Y2OsO9", "space_group": "P-3m1", "share_of_atoms": 0.5, "formation_energy_eV_per_atom": -2.902, "structure_is_by_analogy": true}, {"formula": "Ba2OsO5", "space_group": "Pnma", "share_of_atoms": 0.4, "formation_energy_eV_per_atom": -2.258, "structure_is_by_analogy": true}, {"formula": "Y2O3", "space_group": "Ia-3", "share_of_atoms": 0.083, "formation_energy_eV_per_atom": -3.871, "structure_is_from": "the Materials Project"}, {"formula": "Os", "share_of_atoms": 0.017}], "energy_above_that_mixture_meV_per_atom": -99}, "structure": {"cell": {"a": 8.372}, "sites": [["Ba", "8c", 0.25, 0.25, 0.25], ["Y", "4a", 0, 0, 0], ["Os", "4b", 0.5, 0.5, 0.5], ["O", "24e", 0.2653, 0, 0]], "relaxed_in": "r²SCAN", "before_relaxation": {"source": "a calculated one from the Materials Project", "space_group": "Fm-3m", "cell": {"a": 8.467}, "sites": [["Ba", "8c", 0.25, 0.25, 0.25], ["Y", "4a", 0, 0, 0], ["Os", "4b", 0.5, 0.5, 0.5], ["O", "24e", 0.265, 0, 0]]}}, "measured": ["The measured magnetic order is antiferromagnetic, in a type I face-centred cubic pattern, at 3.5 K, by neutron diffraction, on a powder (Kermarrec et al., arXiv:1410.0725, 2014).", "The measured ordered moment of its Os atoms is 1.65 μB, at 3.5 K, by neutron diffraction, on a powder (Kermarrec et al., arXiv:1410.0725, 2014).", "The measured Néel temperature is 69.7 K, by elastic neutron scattering, on a powder (Kermarrec et al., arXiv:1410.0725, 2014).", "A real order can be non-collinear, or repeat over a longer distance than any of the few arrangements that are calculated.", "An ordered moment that is measured by neutrons includes the orbital part, and in an antiferromagnet is lowered by zero-point fluctuations of the spins, while a calculated one is the spin within a sphere."], "notes_on_the_results": {"notes": ["Through its 12 O, Ba shares faces with 6 Ba, 4 Y and 4 Os, and corners with 12 Ba. Through its 6 O, Y shares faces with 8 Ba, and corners with 6 Os. Through its 6 O, Os shares faces with 8 Ba, and corners with 6 Y.", "The relaxed crystal is itself among the listed phases, one from the Materials Project, and the Materials Project or the COD lists a sample in its space group.", "Without a U, the gap in r²SCAN of a compound with moments on an open d shell can be several times too narrow."]}, "run_times": {"relaxation_and_ground_state": ["r²SCAN single point, 9 runs: from 3 s (10 atoms, 5×5×5 k-mesh, light settings) to 16 s (20 atoms, 64 k-points, spin-polarised, light settings) on 4 vCPUs (AMD EPYC), summing to 87 s.", "r²SCAN single point (20 atoms, 150 k-points, spin-polarised): 8 s on 16 vCPUs (AMD EPYC).", "r²SCAN relaxation (10 atoms, 5×5×5 k-mesh, spin-polarised, 5 steps): 9 s on 4 vCPUs (AMD EPYC).", "r²SCAN relaxation (20 atoms, 64 k-points, spin-polarised, 4 steps): 11 s on 16 vCPUs (AMD EPYC).", "r²SCAN single point with band energies, 2 runs (20 atoms, 150 k-points, spin-polarised): 11 s (bands at 12 k-points) and 22 s (bands at 68 k-points) on 16 vCPUs (AMD EPYC).", "r²SCAN single point with band energies (20 atoms, 36 k-points, bands at 11 k-points, spin-polarised): 16 s on 4 vCPUs (AMD EPYC).", "r²SCAN+SOC single point with band energies (20 atoms, 36 k-points, bands at 11 k-points): 55 s on 16 vCPUs (AMD EPYC).", "Together these used 36 vCPU-minutes."]}}